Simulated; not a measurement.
{"formula": "Rb2SrCr2O8", "space_group": "R-3m", "property": "dielectric response", "method": {"name": "r²SCAN perturbation theory, at 0 K", "program": "dft"}, "notes": ["The indices and the reflectance, at normal incidence, hold well below the gap and above the vibrations, and the polarisability is by Clausius and Mossotti's relation. A single permittivity is a mean over directions, and the single index and the reflectance follow from the mean electronic permittivity. The principal indices are listed lowest first, and the birefringence is their spread.", "Tensors have x along a and y in the plane of a and b, and a Born tensor is that of the atom at its site's listed position, with a row for each direction of the field. An element's sites are numbered in the structure's order.", "The listed frequencies are harmonic, at Γ and transverse, with each degenerate set given once, and a negative one is imaginary. Stability away from Γ wasn't calculated.", "The remaining notes are on the crystal's structure and ground state.", "In a chromate or an alkali metal's vanadate, the gap in r²SCAN can be too wide, as four were by 15 to 23% in our tests."], "caution": "Some of these results are doubtful; see the notes after them.", "values": {"static_permittivity": null, "electronic_permittivity": 3.04, "ionic_permittivity": null, "refractive_index": 1.74, "principal_refractive_indices": [1.699, 1.764, 1.764], "birefringence": 0.065, "reflectance_below_the_gap": 0.073, "electronic_polarisability_Å3_per_formula_unit": 20.0, "static_permittivity_tensor": null, "electronic_permittivity_tensor": [[3.11, 0, 0], [0, 3.11, 0], [0, 0, 2.89]], "born_charges_e": [{"site": "Rb", "mean": 1.41, "tensor": [[1.27, 0, 0], [0, 1.27, 0], [0, 0, 1.68]]}, {"site": "Sr", "mean": 2.59, "tensor": [[2.97, 0, 0], [0, 2.97, 0], [0, 0, 1.82]]}, {"site": "Cr", "mean": 2.88, "tensor": [[3.06, 0, 0], [0, 3.06, 0], [0, 0, 2.51]]}, {"site": "O1", "mean": -1.15, "tensor": [[-0.63, 0, 0], [0, -0.63, 0], [0, 0, -2.2]]}, {"site": "O2", "mean": -1.48, "tensor": [[-2.21, 0.84, 0.38], [0.84, -1.25, -0.22], [0.4, -0.23, -0.97]]}], "infrared_active_frequencies_cm-1": [-57, 90, 134, 158, 159, 372, 395, 418, 902, 905, 975], "permittivity_that_each_adds": null, "other_optical_frequencies_cm-1": [89, 99, 102, 132, 134, 134, 150, 363, 415, 433, 903, 913, 967], "highest_polar_longitudinal_frequency_cm-1": 1017}, "structure": {"cell": {"a": 5.718, "c": 21.949}, "sites": [["Rb", "6c", 0, 0, 0.1984], ["Sr", "3a", 0, 0, 0], ["Cr", "6c", 0, 0, 0.3974], ["O", "6c", 0, 0, 0.3235], ["O", "18h", 0.1572, 0.8428, 0.5782]], "relaxed_in": "r²SCAN", "starting_structure": "a calculated one from the Materials Cloud three-dimensional crystals database, as copied in the data set Massive Atomic Diversity"}, "ground_state": {"method": "r²SCAN", "program": "dft", "energy_above_hull_meV_per_atom": 0, "magnetic_order": "none"}, "notes_on_the_results": {"notes": ["The static permittivity is too unsure to count as a result. A vibration at Γ is imaginary, at 57i cm⁻¹, so in r²SCAN the crystal would distort, unless zero-point motion or heat holds it. The ions' response holds only at a minimum. Moving the atoms along the vibration at 57i cm⁻¹ would lower the space group to Cm or C2, or further, depending on how its components are combined. From the electrons and the real vibrations alone, the static permittivity would be 7.00 in the plane of a and b and 5.44 along c, with a mean of 6.48. That leaves out a polar vibration that came out imaginary or at zero, so a real crystal's value may be far higher for a field along that vibration's dipole.", "The lowest optical vibration's kinetic energy is 54% O and 42% Sr, and the highest one's 74% O and 26% Cr.", "By site, the lowest vibration's kinetic energy is 42% Sr, 37% O1 and 18% O2.", "The structure's symmetry forbids piezoelectricity."], "on_the_method": {"known_error": "In our tests against measurements, in r²SCAN, electronic permittivities under 5, in transition metals' compounds, were typically 10% off (4 crystals)."}}, "run_times": {"this_property": ["r²SCAN DFPT Γ-point phonons, permittivity and Born charges with their ground state (13 atoms, 50 k-points, further k-points of its own for the field's response): 20 s on 16 vCPUs (AMD EPYC)."]}}